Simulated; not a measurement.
{"formula": "La8RuAu2C", "space_group": "P-1", "property": "orbital make-up of the electronic states", "method": {"name": "r²SCAN, with Löwdin's projections of the states", "program": "our DFT code", "known_error": "In our tests on 61 crystals, our DFT code and VASP agreed within 0.05 eV on a centre and 1 point on a share nine times in ten, but another choice of orbitals often changes a share by 10 to 60% of itself, and typically moves a centre by 0.1 eV, or by 0.3 for an early metal's d and 0.7 for a metal's p."}, "notes": ["Our DFT code projects the states on free atoms' orbitals, made orthogonal by Löwdin's method, and our own script averages over energy, so counts and shares are approximate.", "A shell's centre is the mean energy of the middle 80% of its filled states, over all its element's atoms, and its marks are the means around their 10% and 90% points. Its count includes its share of the bonds, so a formally empty shell has one too.", "Energies are from the Fermi level, and states are counted down to −12 eV, or −17 for La 5d and C 2p. A shell may have gaps between its marks, so its centre is a mean and needn't be a level. Weight in a distant band can pull a mark far out, and the centre too.", "Densities of states are of both spins, and are converged to about 5%, except beside narrow peaks and in dips. Those at the Fermi level are averaged over about 0.1 eV, so beside a steep edge they take in its tail.", "The rest of the states lies in shells that aren't named, such as most elements' outer s, or in no orbital, as between the atoms. Most metals' empty p shells aren't projected on, so their neighbours' counts and shares take in part of that weight.", "The d shell of La is wide enough to take in part of the neighbours' states, so its weight in the filled states and at the Fermi level can be too high.", "The f shell of La is empty in the free atom, so its count is mixed in from other states, and its weight in the filled states and at the Fermi level depends much on the projection.", "These states are calculated without spin–orbit coupling, which would split Au 5d."], "caution": "The crystal's structure or ground state is in some doubt; see the notes after the results.", "values": {"filled_shells": {"La 5d": {"electrons_per_atom": 2.1, "centre_eV": -1.51, "lower_mark_eV": null, "upper_mark_eV": -0.2}, "La 4f": {"electrons_per_atom": 0.2, "centre_eV": -1.45, "lower_mark_eV": -3.8, "upper_mark_eV": -0.2}, "Ru 4d": {"electrons_per_atom": 7.4, "centre_eV": -2.3, "lower_mark_eV": -2.7, "upper_mark_eV": -1.6}, "Au 5d": {"electrons_per_atom": 9.6, "centre_eV": -4.75, "lower_mark_eV": -4.9, "upper_mark_eV": -4.5}, "C 2p": {"electrons_per_atom": 3.1, "centre_eV": -1.79, "lower_mark_eV": -2.4, "upper_mark_eV": -0.8}}, "states_at_the_fermi_level_per_eV_per_atom": 0.8, "mean_states_per_eV_per_atom_in_ranges_from_the_fermi_level": {"−1.5 to 0 eV": 0.77, "−0.3 to 0 eV": 0.85, "0 to 0.3 eV": 0.88, "0 to 1.5 eV": 1.2}, "shares_at_the_fermi_level_percent": {"La 5d": 72, "La 4f": 7, "Ru 4d": 2, "C 2p": 2, "Au 5d": 2, "the rest": 15}, "states_at_the_fermi_level_per_eV_per_atom_of_its_element": {"La 5d": 0.87, "La 4f": 0.079, "Ru 4d": 0.21, "Au 5d": 0.082, "C 2p": 0.19}}, "structure": {"cell": {"a": 6.886, "b": 7.378, "c": 7.792, "alpha": 105.04, "beta": 106.42, "gamma": 92.48}, "sites": [["La", "2i", 0.1844, 0.6924, 0.4685], ["La", "2i", 0.193, 0.6616, 0.9625], ["La", "2i", 0.2511, 0.1601, 0.3605], ["La", "2i", 0.2529, 0.1521, 0.8382], ["Ru", "1a", 0, 0, 0], ["Au", "2i", 0.4958, 0.4993, 0.7403], ["C", "1b", 0, 0, 0.5]], "relaxed_in": "r²SCAN", "starting_structure": "a calculated one from the Alexandria database"}, "ground_state": {"method": "r²SCAN", "program": "our DFT code", "energy_above_hull_meV_per_atom": 73, "magnetic_order": "ferromagnetic"}, "notes_on_the_results": {"notes": ["Part of La 5d lies far down, among the s bands, which pull its lower mark down to −4.4 eV, so that isn't given as a value.", "Within 1.5 eV of the Fermi level the density of states, per eV and atom and averaged over about 0.1 eV, is highest (1.82) at the upper end of that range. Within 1.5 eV of the Fermi level it is lowest (0.40) at −1.45 eV.", "The remaining notes are on the crystal's structure and ground state.", "DFT often gives a metal weak moments that the real one lacks, so this one's may not be real."]}, "run_times": {"this_property": ["Our DFT code, r²SCAN single point with density of states, 2 runs (12 atoms, 150 k-points, 900-point k-mesh for the density of states, spin-polarised): 4.8 to 5.9 min each on 16 vCPUs (AMD EPYC)."]}}